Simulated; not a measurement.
{"formula": "PbCl3F4", "space_group": "P-1", "property": "Bader charges", "method": {"name": "r²SCAN+rVV10, with Bader's analysis of the density", "program": "our DFT code", "known_error": "In our tests on over 100 crystals, our DFT code's and VASP's mean charges of an element differed by 0.01 e in the median, and by about 0.3 e at most, in perchlorates, where our DFT code's match a calculation with all the electrons."}, "notes": ["Sites are numbered by element in the order of the structure's list, and are given only where an element's atoms differ by 0.05 e or more.", "A Bader charge is not an oxidation state: in a salt it's usually smaller, and in an alloy it also counts how the atoms share the space.", "Our own script averages the atoms' charges, and gives any maximum of the density on a bond between two like atoms of a non-metal or metalloid to those atoms.", "Electrons between the atoms, as in an electride, count as an atom's unless the density has a maximum there.", "The values leave out spin–orbit coupling."], "caution": "The crystal's structure or ground state is in some doubt; see the notes after the results.", "structure": {"cell": {"a": 4.182, "b": 6.729, "c": 12.124, "alpha": 69.48, "beta": 85.26, "gamma": 87.43}, "sites": [["Pb", "2i", 0.0362, 0.2889, 0.4432], ["Cl", "2i", 0.6299, 0.1986, 0.8727], ["Cl", "2i", 0.4471, 1.0314, 0.7854], ["Cl", "2i", 0.8858, 0.3632, 0.0435], ["F", "2i", -0.0285, 0.3547, 0.601], ["F", "2i", -0.2119, 0.0013, 0.4352], ["F", "2i", 0.1124, 0.3352, 0.2728], ["F", "2i", 0.464, 0.6313, 0.5645]], "relaxed_in": "r²SCAN+rVV10", "starting_structure": "a calculated one from the Alexandria database"}, "values": {"mean_charges_e": {"Pb": 2.48, "Cl": 0.03, "F": -0.64}, "charges_of_unlike_sites_e": {"F1": -0.64, "F2": -0.67, "F3": -0.59, "F4": -0.68}, "mean_basin_volumes_Å3": {"Pb": 13.1, "Cl": 28.1, "F": 15.1}}, "ground_state": {"method": "r²SCAN+rVV10", "program": "our DFT code", "energy_above_hull_meV_per_atom": 52, "magnetic_order": "none"}, "notes_on_the_results": {"notes": ["The remaining notes are on the crystal's structure and ground state.", "The crystal's relaxation moved far from the starting structure.", "The ground state's bands, in r²SCAN+rVV10, touch or overlap only slightly, and that functional can close a real gap."]}, "run_times": {"this_property": ["Our DFT code, r²SCAN+rVV10 single point with Bader charges (16 atoms, 312 k-points): 50 s on 16 vCPUs (Intel Xeon)."]}}